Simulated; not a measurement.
{"formula": "Pd4Ge", "space_group": "Cmmm", "property": "surface energy and work function", "of": {"face": "(0 0 1)", "termination": "half a plane of Pd, with Pd2Ge at 1.96 Å beneath it as cut"}, "method": {"name": "r²SCAN on a slab", "program": "dft", "known_error": "In our r²SCAN tests, work functions were 0.2 eV too low on average and up to 0.7 (37 faces of 16 crystals), and five elements' mean surface energies within 21% of measurement; compounds' are untested."}, "notes": ["The surface stress is rough: in our test on one face of a metal, it went from 0.8 to 1.9 N/m with the mesh and the thickness.", "The cut leaves half of one plane on each side, and a face that ends in a whole plane can have very different values.", "The cut breaks 34.8 Pd–Pd (2.81 to 2.99 Å) and 9.9 Pd–Ge (2.47 Å) bonds per nm², for the two new faces together.", "The slab is bare and stoichiometric. A learned potential (PET-OMat) chose its cut and starting positions, from which r²SCAN relaxed it. A reconstruction may have been missed, and no other thickness was tried."], "structure": {"cell": {"a": 4.026, "b": 9.991, "c": 3.928}, "sites": [["Pd", "4i", 0, 0.3527, 0], ["Pd", "4j", 0, 0.1496, 0.5], ["Ge", "2a", 0, 0, 0]], "relaxed_in": "r²SCAN", "starting_structure": "a calculated one from the Alexandria database", "slab": {"atoms": 40, "thickness_A": 15.7, "surface_cell": {"a": 4.03, "b": 9.99, "gamma": 90.0}}}, "values": {"surface_energy_J_per_m2": 1.51, "work_function_eV": 4.5, "tensile_surface_stress_averaged_over_directions_N_per_m": 1.1, "outer_atoms_move_out_from_slab_middle_A": {"Pd": -0.16}}, "ground_state": {"method": "r²SCAN", "program": "dft", "energy_above_hull_meV_per_atom": 29, "magnetic_order": "none"}, "notes_on_the_results": {"notes": ["Another cut of this face gives 1.44 J/m², as the mean of its two sides."]}, "run_times": {"this_property": ["The learned potential PET-OMat, first guess at the structure, which DFT may not use (5 atoms): 8 s on 4 vCPUs (AMD EPYC).", "The learned potential PET-OMat, screening and relaxations of candidate slabs, 3 runs (at most 112 atoms): from 29 s (1 face) to 3.1 min (13 faces) on 16 vCPUs (AMD EPYC), summing to 4.3 min.", "r²SCAN relaxation in a fixed cell, 4 runs (cell with vacuum): from 22 s (20 atoms, 81 k-points, 3 steps) to 2.1 min (40 atoms, 36 k-points, 4 steps) on 16 vCPUs, summing to 3.7 min.", "r²SCAN single point, 7 runs: from 7 s (5 atoms, 3,332 k-points) to 83 s (30 atoms, 100 k-points, cell with vacuum) on 16 vCPUs, summing to 4.8 min.", "r²SCAN single point (5 atoms, 2,772 k-points): 58 s on 4 vCPUs (Intel Xeon).", "Together these used 3.5 vCPU-hours.", "These runs were for 4 cuts of its faces together."]}}